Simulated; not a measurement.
{"formula": "Li5Fe5Si7O24", "space_group": "P1", "property": "band gap and magnetic moments under pressure", "method": {"name": "r²SCAN+U (U = 2.5 eV on Fe), from cells of slightly less and more volume with the shape and atoms relaxed, at 0 K", "program": "dft", "known_error": "In our tests of r²SCAN on nine mostly stiff crystals without moments, the gap's dE/d ln V was on average 1.0 eV from the measured one and its dE/dP 7 meV per GPa, though a soft crystal's error per GPa can be many times that, and those tests say nothing of a magnet's slopes."}, "notes": ["The remaining notes are on the crystal's structure and ground state.", "In our tests on oxides, the gap in r²SCAN with a U missed measured ones by 0.5 eV on average, and was about as often too wide as too narrow.", "r²SCAN+U can choose the wrong magnetic order, or give one to a crystal that really has none."], "caution": "The crystal's structure or ground state is in some doubt; see the notes after the results.", "values": {"gap_slope_with_pressure_meV_per_GPa": -24.1, "gap_slope_with_log_volume_eV": 1.3, "least_direct_gap_slope_with_log_volume_eV": 1.08, "log_moment_slope_with_log_volume": 0.03, "hydrostatic_bulk_modulus_GPa": 54.0}, "structure": {"cell": {"a": 7.705, "b": 7.788, "c": 9.352, "alpha": 88.24, "beta": 89.58, "gamma": 89.2}, "sites": [["Li", "1a", 0, 0, 0], ["Li", "1a", 0.0939, 0.6732, 0.7279], ["Li", "1a", 0.302, 0.2614, 0.2687], ["Li", "1a", 0.5035, 0.5098, 0.2642], ["Li", "1a", 0.7858, 0.2366, 0.9842], ["Fe", "1a", 0.1008, 0.1074, 0.73], ["Fe", "1a", 0.3841, 0.1835, -0.0046], ["Fe", "1a", 0.6046, 0.3949, 0.5242], ["Fe", "1a", 0.8814, 0.3221, 0.254], ["Fe", "1a", 0.9588, 0.616, 0.9909], ["Si", "1a", 0.1315, 0.8198, 0.4718], ["Si", "1a", 0.1828, 0.4128, 0.4893], ["Si", "1a", 0.3708, 0.5964, 0.0104], ["Si", "1a", 0.4353, 0.8792, 0.2497], ["Si", "1a", 0.6553, 0.6868, 0.7729], ["Si", "1a", 0.6839, 0.0848, 0.7562], ["Si", "1a", 0.8361, 0.9052, 0.2418], ["O", "1a", 0.0858, 0.322, 0.3589], ["O", "1a", 0.1212, 0.6135, 0.5113], ["O", "1a", 0.1255, 0.9046, 0.6261], ["O", "1a", 0.1535, 0.3166, 0.6414], ["O", "1a", 0.1943, 0.6365, 0.9241], ["O", "1a", 0.2041, 0.0897, 0.9066], ["O", "1a", 0.3134, 0.8608, 0.3907], ["O", "1a", 0.3817, 0.4033, 0.4293], ["O", "1a", 0.3754, 0.4041, 0.0864], ["O", "1a", 0.3951, 0.0634, 0.1753], ["O", "1a", 0.3894, 0.7148, 0.1529], ["O", "1a", 0.5432, 0.6266, 0.9153], ["O", "1a", 0.5799, 0.185, 0.8826], ["O", "1a", 0.5963, 0.5806, 0.6397], ["O", "1a", 0.6157, 0.8904, 0.7456], ["O", "1a", 0.6392, 0.8541, 0.2901], ["O", "1a", 0.6713, 0.1847, 0.6048], ["O", "1a", 0.7105, 0.432, 0.3488], ["O", "1a", 0.8417, 0.1006, 0.1766], ["O", "1a", 0.8598, 0.6563, 0.8097], ["O", "1a", 0.8798, 0.0887, 0.8237], ["O", "1a", 0.9028, 0.4125, 0.0707], ["O", "1a", 0.9123, 0.7993, 0.1089], ["O", "1a", 0.9647, 0.8784, 0.3775]], "relaxed_in": "r²SCAN+U (U = 2.5 eV on Fe)", "starting_structure": "a calculated one from the Alexandria database"}, "ground_state": {"method": "r²SCAN+U", "program": "dft", "energy_above_hull_meV_per_atom": 88, "band_gap_eV": 3.02, "magnetic_order": "ferrimagnetic", "kind_of_order_is_decided_in_this_method": false}, "notes_on_the_results": {"notes": ["With 2% less and more volume (steps of 0.02 in ln V), and the shape and atoms relaxed, in the same magnetic order, the pressure changes by +1.05 and −1.11 GPa, which is a bulk modulus of 54.0 GPa. Each 1% of volume changes a by 0.29%, b by 0.39% and c by 0.32%, and the angles too.", "The r²SCAN+U gap changes by −28 meV when squeezed and by +24 meV when stretched, so dE/d ln V is 1.30 eV and dE/dP is −24.1 meV per GPa.", "The least direct gap changes by −23 meV when squeezed and by +20 meV when stretched, so its dE/d ln V is 1.08 eV and its dE/dP is −20.0 meV per GPa.", "The integral of the spin density's size, which is 0.58 μB per atom, changes by −0.05% when squeezed and by +0.05% when stretched, so d ln m/d ln V is 0.03. The net moment doesn't change.", "The remaining notes are on the crystal's structure and ground state.", "The crystal's relaxation moved far from the starting structure.", "The magnetic order is undecided, since the lowest states are too close to rank with confidence."]}, "run_times": {"this_property": ["r²SCAN+U relaxation in a fixed cell, 9 runs (41 atoms, 72 k-points, spin-polarised): from 14 min (7 steps) to 31 min (10 steps) on 16 vCPUs, summing to 3.1 h.", "r²SCAN+U single point with band energies, 3 runs (41 atoms, 72 k-points, spin-polarised): from 5.4 min (bands at 58 k-points) to 6.8 min (bands at 52 k-points) on 16 vCPUs, summing to 19 min.", "Together these used 55 vCPU-hours."]}}